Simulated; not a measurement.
{"formula": "(CH3NH3)2KRuBr6", "space_group": "P-3m1", "property": "magnetic ground state among collinear orders", "method": {"name": "r²SCAN+rVV10", "program": "dft", "known_error": "On insulators without a U in our tests, it told rightly whether a magnet has a net moment or is an antiferromagnet in 124 of 135, missed measured ordered moments by 0.4 μB on average, and gave an order to 9 of 22 that really have none. Its competing phases and elements may have used any of our builds. Put on one zero, their energies agreed within 0.13 meV per atom in nine of ten, but about one magnetic run in fifty ended in another state."}, "notes": ["The moments are spins alone, and a site's is that within a sphere whose radius is about 0.4 of its atom's shortest bond.", "Without a U, the gap in r²SCAN+rVV10 of a compound with moments on an open d shell can be several times too narrow."], "caution": "Some of these results are doubtful; see the notes after them.", "structure": {"cell": {"a": 7.3, "c": 7.631}, "sites": [["K", "1a", 0, 0, 0], ["Ru", "1b", 0, 0, 0.5], ["C", "2d", "1/3", "2/3", 0.1289], ["N", "2d", "1/3", "2/3", 0.3247], ["H", "6i", 0.4088, 0.5912, 0.3742], ["H", "6i", 0.4146, 0.5854, 0.083], ["Br", "6i", 0.1646, 0.8354, 0.6884]], "relaxed_in": "r²SCAN+rVV10", "starting_structure": "a calculated one from the Open Quantum Materials Database"}, "values": {"magnetic_order": "ferromagnetic", "kind_of_order_is_decided_in_this_method": false, "net_moment_μB_per_formula_unit": 1.0, "magnetisation_T": 0.033, "site_moments_μB": {"Ru": 0.79}, "list_of_orders_from_another_structure_or_filling": [{"order": "spins opposed in 2/3 of the Ru–Ru pairs at 7.30 Å and none at 7.63 Å", "energy_meV_per_magnetic_atom": -0.3}, {"order": "parallel spins", "energy_meV_per_magnetic_atom": 0}, {"order": "spins opposed in none of the Ru–Ru pairs at 7.30 Å and all at 7.63 Å", "energy_meV_per_magnetic_atom": 0.0}, {"order": "spins opposed in 2/3 of the Ru–Ru pairs at 7.30 Å and all at 7.63 Å", "energy_meV_per_magnetic_atom": 0.8}]}, "ground_state": {"method": "r²SCAN+rVV10", "program": "dft", "energy_above_hull_meV_per_atom": 54}, "notes_on_the_results": {"notes": ["By their coarse meshes of k-points, the list's energies can be several meV off.", "The runs in the list of orders had another structure, spin state or filling of the orbitals than the ground state, so their energies don't measure the coupling of its spins.", "The magnetic order is undecided, since the lowest states are too close to rank with confidence. One of them has opposed spins and no net moment, and the values are for another. The spins lie 7.3 Å or more apart and hardly couple, so they would be paramagnetic at all but the lowest temperatures.", "No state is clearly lower than this one, of those found from 12 collinear starts. The list's distances and energies, per Ru, are from rougher runs with fewer k-points, on one structure close to the final one. With the two compared states relaxed and with the full k-points, the best other state lies 0.3 meV per Ru lower. That is so slight that parallel spins are shown by convention. In the rougher runs, an opposed order at −0.3 meV per Ru has a gap in r²SCAN+rVV10 that is 0.16 eV wider than parallel spins'.", "Parallel spins gain 128 meV per Ru on leaving the crystal's symmetry, under which the electrons share a degenerate level's orbitals equally. That comes from filling some of those orbitals rather than others, together with the distortion, and mostly from the filling if the atoms hardly move.", "A distortion to a lower symmetry strains the crystal by up to 0.2% and shifts atoms by up to 0.02 Å, which is averaged out in the structure that is given.", "Other spin states of Ru were relaxed from the one that is given, of a net 1 μB per Ru, with any net moment held. They kept its symmetry, so another distortion could lower them. The state of 3 μB lies 799 meV per Ru higher, and has no gap, so it may well need such a distortion. Holding a net 5 μB per Ru in place of 1 costs 1.9 eV with no atom moved, so that wasn't relaxed.", "The ground state leaves out spin–orbit coupling, which is strong on Ru, and can change or remove the moments, and with them the order and any gap."]}}